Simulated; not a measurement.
{"step": "H2* → 2 H*", "covered_by": "dmbd*, 2 in the cell, or 1.3 a nm²", "abbreviations": {"dmbd": "2,3-dimethylbutadiene, C6H10"}, "face": "Ru(0001)", "about": "Part of a network of reactions for the thermal atomic layer deposition of Ru on itself. The slab was cut from the crystal at rev-vdW-DF2's lattice (a = 2.711, c = 4.276 Å), and is 6.4 Å thick, with its lowest 50% of atoms held. In rev-vdW-DF2's tests of this slab with Cl, CO and an adatom, a finer k-mesh than the energies' moved an energy of adsorption by up to 0.01 eV (0.5%), a wider cell (where the site was the same) by 0.01 eV (0.6%), and more held layers by 0.07 eV (3.3%), where the percentages are of those energies' mean size.", "method": "Plane-wave PAW DFT in our DFT code. rev-vdW-DF2 made the structures and vibrations, from starts that learned potentials proposed, and r²SCAN+rVV10, optB88-vdW and RPBE are single points on those structures. optB88-vdW is close kin to rev-vdW-DF2, so their agreement shows little. RPBE has no dispersion, so it binds large fragments too weakly, to the slab and to each other. A star marks what is adsorbed. Energies are electronic, with no zero-point energy unless they say so. PET-MAD ran with D3 dispersion. The slab is Ru100, with its lowest 50 atoms held, in a cell of 1.59 nm² by 25 Å, with a dipole correction. Its k-mesh is 2×2 shifted for structures and 3×3 shifted for energies, which are extrapolated from a Gaussian smearing of 0.2 eV. Each energy had a search for lower electronic states. rev-vdW-DF2's also tested for a magnet, and the other methods have spin only where it found one. In a bond or a structure the slab's atoms are marked (s) and the layer's (l), and z is from the slab's highest atom under the layer alone. Atoms count as bonded within 1.22 times the sum of their covalent radii plus 0.1 Å, and hollows of different stacking aren't told apart. Wavenumbers are with the slab held still, so by the reduced mass the stretch of a bond to one of its atoms is too low, by up to about half where that atom is much the lighter. The layer is held still too, so the stretch of a heavy atom's bond to one of its light atoms can be several times too low. The layer's copies are spectators, and whatever the equation names is added to them. Every structure has that same count, which stay whole on the slab but are arranged anew, and its energy is taken against the layer alone, as its own search arranged it, which needn't be the lowest way. What is added can squeeze the spectators into the rest of a small cell, which can cost more than on a wide face at this coverage. Only a metal atom that is added, bare or in a complex, may bond to spectators, and not if one of its ligands is their like. Any other bond to one counts as another species, and so as another step. Whether such a layer would form, or last at a process's temperature, isn't tested here. Each reactant and product is at its lowest found, in a cell of its own with the whole layer. But H2* was sought by landing the free molecule, so a lower form may lie behind a barrier. A path may pass through such a form, and the values still count from the given one.", "the_layer_alone_in_rev-vdW-DF2": {"copies_by_their_bonds": {"C to 1 Ru (×2); C to 2 Ru; C to 3 Ru; H to 1 Ru (×2)": 1, "C to 1 Ru (×3); C to 3 Ru": 1}}, "search": "The learned potential PET-MAD began 18 scans and 40 guesses with the bonds half made, tried tops in 64 further arrangements of the spectators, and refined the lowest. DFT tried 3 of its lowest paths, and a lower one may exist. Moves between sites, of the spectators too, are taken to be faster than the step.", "known_errors": ["Against 15 barriers of small molecules on Ru, Rh, Ir and NiAl, derived from measurements (three are those of functionals that match molecular beams, one of them RPBE), the mean absolute error was 0.41 eV (46% of the mean size) in rev-vdW-DF2, 0.50 (55%) in r²SCAN+rVV10, 0.35 (39%) in optB88-vdW and 0.16 (18%) in RPBE. On average rev-vdW-DF2 put the 7 from the gas 0.56 eV (77%) too low, the 5 splittings on the surface 0.29 eV (31%) too low and the 3 recombinations 0.28 eV (22%) too high. In rev-vdW-DF2, 29 differences between them of over 0.2 eV (0.87 on average) were 58% off, and 86% had the right sign. So rev-vdW-DF2 missed our pass mark (0.2 eV and 25%, with differences under 50% off and 85% right in sign). RPBE met it. Trends between faces are barely tested. No measured case had a halogen, a precursor or a large ligand, or was on Mo or a silicide.", "That check is of clean faces. Among spectators only two values were checked, water's binding among O on Ru and CO's barrier to burning among O on Rh (with 0.44 of a layer, against the measured 0.5), and the mean absolute error was 0.18 eV (20% of the mean size) in rev-vdW-DF2, 0.33 (37%) in r²SCAN+rVV10, 0.18 (21%) in optB88-vdW and 0.27 (30%) in RPBE. These are too few for a pass.", "A lower arrangement may exist. A fragment that is no step's reactant has seldom had such a start.", "Of 161 random states and tops on covered faces, a search twice as long from another seed found one lower by over 0.1 eV for 29 (18%), by 1.12 eV at most, and only a higher one for 25. It found one for 1 of the 2 that had none.", "In 14 random cases with no spin in the narrower cells, VASP's r²SCAN+rVV10 gave the saddles' heights over their two ends within 0.008 eV of this program's on average (1.0% of their mean size), and 0.04 eV at worst."], "outcome": "The top is a saddle that was converged on DFT's forces, with a negative curvature along its mode. DFT relaxations from its two sides gave the structures before and after it. Those could stop at 0.05 eV/Å, so either may be a shelf and no true minimum.", "top_above_the_reactants_eV": {"covered": {"rev-vdW-DF2": 0.02, "r²SCAN+rVV10": 0.03, "optB88-vdW": 0.11, "RPBE": -0.02, "range": "0.13 eV, of values near zero (0.09 eV without RPBE)"}, "clean": {"rev-vdW-DF2": 0.04, "r²SCAN+rVV10": 0.02, "optB88-vdW": 0.05, "RPBE": 0.04}}, "top_above_the_free_molecule_eV": {"covered": {"rev-vdW-DF2": -0.46, "r²SCAN+rVV10": -0.61, "optB88-vdW": -0.29, "RPBE": -0.22, "range": "0.39 eV, 99% of their mean size (0.32 eV without RPBE)", "signs": "agree"}, "clean": {"rev-vdW-DF2": -0.49, "r²SCAN+rVV10": -0.67, "optB88-vdW": -0.39, "RPBE": -0.25}}, "top_above_the_products_eV": {"covered": {"rev-vdW-DF2": 0.75, "r²SCAN+rVV10": 0.74, "optB88-vdW": 0.64, "RPBE": 0.75, "range": "0.11 eV, 15% of their mean size (0.11 eV without RPBE)"}, "clean": {"rev-vdW-DF2": 0.75, "r²SCAN+rVV10": 0.79, "optB88-vdW": 0.72, "RPBE": 0.7}}, "reaction_energy_eV": {"covered": {"rev-vdW-DF2": -0.73, "r²SCAN+rVV10": -0.71, "optB88-vdW": -0.53, "RPBE": -0.76, "range": "0.23 eV, 34% of their mean size (0.20 eV without RPBE)", "signs": "agree"}, "clean": {"rev-vdW-DF2": -0.71, "r²SCAN+rVV10": -0.77, "optB88-vdW": -0.67, "RPBE": -0.66}}, "rise_of_the_top_from_the_clean_face_eV": {"rev-vdW-DF2": 0.03, "r²SCAN+rVV10": 0.06, "optB88-vdW": 0.1, "RPBE": 0.02, "range": "0.08 eV, of values near zero (0.07 eV without RPBE)", "signs": "too near zero to tell"}, "entrance": "PET-MAD pressed the molecule through the layer onto the slab and lifted it off in several ways, and DFT relaxed only the highest point of the lowest one or two, with the height of its centre held and springs that keep its bonds from stretching far, which can raise it. A point whose layer then moved by over 0.8 Å is passed over, so the easiest way in may be lower. It lay 6.0 Å from the slab, and at -0.03 eV against the free molecule in rev-vdW-DF2. So no clear barrier over the gas was seen, but the potential may hide one further in.", "rates": {"about": "By transition-state theory, at kT/h over the highest in free energy of the top and the two sides, with no tunnelling, diffusion or count of equivalent paths. Where two fragments meet, a constant is per site, and is to be multiplied by both coverages. The adsorbate's atoms vibrate harmonically on a rigid slab, with imaginary modes and those under 50 cm⁻¹ raised to that, which understates the entropy of what is loosely bound. They leave out the layer's own vibrations and the entropy of its arrangements.", "°C": [200, 300, 400], "forward": {"rev-vdW-DF2_zero_point_change_to_the_top_eV": -0.07, "rev-vdW-DF2_prefactor_over_the_top_at_300_°C_per_s": "1.6e+13", "log10_rate_constant_per_s": {"rev-vdW-DF2": [13.0, 13.1, 13.1], "r²SCAN+rVV10": [13.0, 13.1, 13.1], "optB88-vdW": [12.7, 12.8, 12.9], "RPBE": [13.0, 13.1, 13.1], "range": [0.3, 0.3, 0.2], "range_without_RPBE": [0.3, 0.3, 0.2]}}, "backward": {"rev-vdW-DF2_zero_point_change_to_the_top_eV": -0.06, "rev-vdW-DF2_prefactor_over_the_top_at_300_°C_per_s": "6.5e+13", "log10_rate_constant_per_s": {"rev-vdW-DF2": [5.7, 7.2, 8.3], "r²SCAN+rVV10": [5.8, 7.3, 8.4], "optB88-vdW": [7.4, 8.7, 9.5], "RPBE": [5.3, 6.9, 8.0], "range": [2.1, 1.8, 1.5], "range_without_RPBE": [1.7, 1.5, 1.2]}}, "from_the_gas": {"about": "Of an ideal gas that is trapped at every collision, and then either leaves or takes this step, on 15 sites a nm². It assumes a free way to where the path begins, which may be a ready hole in the layer, so the real chance may be orders of magnitude lower.", "collisions_per_site_and_s_at_10_Pa": [57000.0, 52000.0, 48000.0], "log10_chance_per_collision_if_the_way_in_is_free": {"rev-vdW-DF2": [0.0, 0.0, 0.0], "r²SCAN+rVV10": [0.0, 0.0, 0.0], "optB88-vdW": [0.0, 0.0, 0.0], "RPBE": [-0.1, -0.2, -0.3], "range": [0.1, 0.2, 0.3], "range_without_RPBE": [0.0, 0.0, 0.0]}}}, "in_rev-vdW-DF2": {"apart": {"H2*": "H to 1 Ru (×2)", "H*": "H to 3 Ru"}, "along_the_path": {"before": {"eV_against_the_top_on_the_structures_mesh": -0.02, "parting_H1–H2_Å": 0.94, "bonded": "H to 1 Ru (×2)"}, "top": {"eV_against_the_top_on_the_structures_mesh": 0.0, "parting_H1–H2_Å": 1.14, "bonded": "H to 1 Ru (×2)"}, "after": {"eV_against_the_top_on_the_structures_mesh": -0.74, "parting_H1–H2_Å": 2.75, "bonded": "H to 3 Ru (×2)"}}, "at_the_top": {"bonds_to_the_slab_Å": {"H1–Ru(s)": [1.67], "H2–Ru(s)": [1.67]}, "bader_charge_e": -0.14, "bader_charges_e": {"H1": -0.07, "H2": -0.07}, "work_function_eV": {"the_layer_alone": 4.05, "with_it": 4.05}, "wavenumbers_cm-1": "710i 161 274 321 1819 1883", "to_the_nearest_spectators_Å": ["H1–H(l) 2.72", "H2–H(l) 3.74"], "structure_Å": "H1 0.00 0.00 1.56; H2 1.12 0.19 1.51; Ru(s) 0.47 0.16 -0.03; H(l) -0.55 2.66 1.76; H(l) 4.55 0.57 2.94"}}, "notes": ["Some of the clean face's values are from a cell of another width."], "doubts": ["Some of these results are doubtful; see the notes after them."], "notes_on_the_results": {"doubts": ["On PET-MAD 9 of 40 starts of H2* on the clean face broke up, so it may split as it lands. Its state is only the lowest that stayed whole."]}, "run_times": ["a search for a fragment's layers with the learned potential PET-MAD (212 atoms): 4,407 s on 16 vCPUs (AMD EPYC).", "anneals by molecular dynamics, and relaxations with a learned potential, and not DFT (132 atoms): 113 s on one shared H100.", "relaxations with a learned potential, and not DFT (132 atoms): 1 s on one shared H100.", "rev-vdW-DF2 relaxation of a slab in our DFT code, 4 runs (132 atoms): 158 to 423 s each on 16 vCPUs (AMD EPYC).", "a run of our DFT code that needed more memory (132 atoms): 815 s on 16 vCPUs (AMD EPYC).", "rev-vdW-DF2 single point on a slab in our DFT code, with a search for lower electronic states (132 atoms): 463 s on 32 vCPUs (AMD EPYC).", "a search for a fragment's poses with the learned potential PET-MAD (102 atoms): 235 s on 16 vCPUs (AMD EPYC).", "a search for a step's saddles with the learned potential PET-MAD, 2 runs (102 to 134 atoms): 951 to 1,620 s each on 16 vCPUs (AMD EPYC).", "a search for a fragment's poses among spectators with the learned potential PET-MAD (134 atoms): 1,242 s on 16 vCPUs (Intel Xeon).", "rev-vdW-DF2 search for a saddle and its ends in our DFT code, with the learned potential PET-MAD choosing the steps (134 atoms): 1,355 s on 16 vCPUs (AMD EPYC).", "r²SCAN+rVV10 single point on a slab in our DFT code, with a search for lower electronic states, 2 runs (132 to 134 atoms): 349 to 362 s each on 16 vCPUs (AMD EPYC).", "optB88-vdW single point on a slab in our DFT code, with a search for lower electronic states, 2 runs (132 to 134 atoms): 102 to 111 s each on 16 vCPUs (AMD EPYC).", "RPBE single point on a slab in our DFT code, with a search for lower electronic states, 2 runs (132 to 134 atoms): 103 to 137 s each on 16 vCPUs (AMD EPYC, Intel Xeon).", "rev-vdW-DF2 single point on a slab in our DFT code, with a search for lower electronic states, 2 runs (132 to 134 atoms): 83 to 935 s each on 16 vCPUs (AMD EPYC).", "rev-vdW-DF2 force constants of an adsorbate by finite differences in our DFT code (134 atoms): 367 s on 16 vCPUs (AMD EPYC)."]}